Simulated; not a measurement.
{"formula": "Fe3Ga2Si3", "space_group": "P-1", "property": "relaxed structure and formation energy", "method": {"name": "r²SCAN", "program": "dft", "known_error": "On alloys and other crystals with few anions or none in our tests, it missed measured formation enthalpies by 0.05 eV per atom and volumes by 1.5% on average. Its competing phases and elements may have used one too. Put on one zero, their energies agreed within 0.13 meV per atom in nine of ten, but about one magnetic run in fifty ended in another state."}, "notes": ["A learned potential took the relaxation's first steps, and DFT finished it. No distortion of lower symmetry was looked for, except any that an order of spins or orbitals brings, so the crystal may be unstable against one.", "The hull is built from a list of measured and predicted phases of these elements, in the same method. Most of those were relaxed by a learned potential and then loosely by DFT, which in a few left the potential's cell as it was.", "In our tests the cohesive energies of 22 transition metals missed by 0.4 eV per atom on average, and a compound carries its elements' errors in proportion.", "A label such as Fe1 counts that element's sites, in the structure's order.", "The formation energy is relative to ferromagnetic bcc Fe, α-Ga and diamond Si.", "Our list of phases has no other structure of this formula, so none was compared.", "r²SCAN puts the magnetic metals Cr, Fe and Co too low in energy beside many of their compounds, so one that has been made can seem unstable, most of all where that element is among its competing phases. In our tests, the formation energies of CoSb, Co₂P, Zr₂Co, HfCo₂, FeGe, FeSi and Cr₃Si lay about 0.1 to 0.2 eV per atom above measured ones, but those of Pt's alloys with Cr or Fe (CrPt₃, FePt, FePt₃ and Fe₃Pt) lay about as far below.", "In an intermetallic compound, boride, carbide or silicide of a transition metal, the gap in r²SCAN can be too wide as well as too narrow.", "r²SCAN can choose the wrong magnetic order, or give one to a crystal that really has none."], "caution": "Some of these results are doubtful; see the notes after them.", "structure": {"cell": {"a": 4.574, "b": 6.339, "c": 7.454, "alpha": 102.58, "beta": 107, "gamma": 100.24}, "sites": [["Fe", "2i", 0.0404, 0.2886, 0.4173], ["Fe", "2i", 0.1332, 0.3156, 0.0557], ["Fe", "2i", 0.3655, 0.0311, 0.2342], ["Ga", "2i", 0.0324, 0.6299, 0.2678], ["Ga", "2i", 0.4271, 0.6765, 0.0721], ["Si", "2i", 0.1842, 0.9744, 0.891], ["Si", "2i", 0.2679, 0.026, 0.5227], ["Si", "2i", 0.4627, 0.5931, 0.6496]], "relaxed_in": "r²SCAN", "before_relaxation": {"source": "a guess, made by putting other elements into another crystal's structure, and relaxing or resizing it with learned potentials", "space_group": "P-1", "cell": {"a": 4.573, "b": 6.326, "c": 7.45, "alpha": 102.4, "beta": 106.91, "gamma": 100.73}, "sites": [["Fe", "2i", 0.0404, 0.2893, 0.4169], ["Fe", "2i", 0.1311, 0.3165, 0.0535], ["Fe", "2i", 0.3688, 0.0309, 0.2352], ["Ga", "2i", 0.0276, 0.6255, 0.2672], ["Ga", "2i", 0.4327, 0.6767, 0.0802], ["Si", "2i", 0.1869, 0.9752, 0.8933], ["Si", "2i", 0.2663, 0.0254, 0.5198], ["Si", "2i", 0.4648, 0.5937, 0.6501]]}}, "values": {"formation_energy_eV_per_atom": -0.152, "energy_above_hull_meV_per_atom": 68, "cohesive_energy_eV_per_atom": 4.36, "band_gap_eV": 0.36, "gap_is_direct": true, "least_direct_gap_eV": 0.36, "density_g_per_cm3": 6.67, "volume_Å3_per_atom": 12.18, "magnetic_order": "antiferromagnetic", "kind_of_order_is_decided_in_this_method": false, "net_moment_μB_per_formula_unit": 0.0, "dimensions_of_bonding": 3, "is_polar": false, "nearest_neighbours_Å": {"Fe–Si": 2.23, "Fe–Ga": 2.4}, "neighbours": {"Fe1": "6 Si at 2.28 to 2.49 Å, 2 Ga at 2.42 and 2.64 Å and 3 Fe (1 at 2.80, 1 at 2.83 and 1 at 2.88 Å)", "Fe2": "3 Si (1 at 2.30, 1 at 2.31 and 1 at 2.33 Å), 5 Ga at 2.40 to 2.47 Å and 3 Fe (1 at 2.66, 1 at 2.82 and 1 at 2.88 Å)", "Fe3": "6 Si at 2.23 to 2.50 Å, 2 Ga at 2.42 and 2.82 Å and 3 Fe (1 at 2.66, 1 at 2.80 and 1 at 2.82 Å)", "Ga1": "5 Fe at 2.42 to 2.82 Å, 4 Si at 2.61 to 3.03 Å and 3 Ga (1 at 2.65, 1 at 2.81 and 1 at 2.83 Å)", "Ga2": "4 Fe at 2.40 to 2.47 Å, 4 Si at 2.49 to 2.96 Å and 4 Ga at 2.55 to 2.83 Å", "Si1": "6 Fe at 2.31 to 2.50 Å, 2 Ga at 2.49 and 2.76 Å and 1 Si at 2.67 Å", "Si2": "4 Fe at 2.23 to 2.43 Å, 2 Si at 2.31 and 2.33 Å and 2 Ga at 2.61 and 2.96 Å", "Si3": "5 Fe at 2.25 to 2.49 Å, 1 Si at 2.43 Å and 4 Ga at 2.75 to 3.03 Å"}, "lowest_mixture_of_other_formulas": [{"formula": "FeSi", "space_group": "P2_13", "share_of_atoms": 0.417, "formation_energy_eV_per_atom": -0.276, "structure_is_from": "the Materials Project"}, {"formula": "FeGa3", "space_group": "P4_2/mnm", "share_of_atoms": 0.333, "formation_energy_eV_per_atom": -0.103, "structure_is_from": "the Materials Project"}, {"formula": "FeSi2", "space_group": "Cmce", "share_of_atoms": 0.25, "formation_energy_eV_per_atom": -0.284, "structure_is_from": "the Materials Project"}], "energy_above_that_mixture_meV_per_atom": 68}, "notes_on_the_results": {"notes": ["The lowest orders that were compared lie within 1 meV per magnetic atom of each other, so in this method the crystal would order only below about 10 K, if at all, unless other pairs of spins couple more strongly.", "The relaxed crystal is itself among the listed phases, one built by analogy with a form of Fe₃Al₂Si₃.", "The magnetic order is undecided, since the lowest states are too close to rank with confidence.", "The band gap is direct, at the zone-boundary point k = (0, 0.5, 0). The conduction bands are as low at the zone-boundary point k = (0.5, 0, −0.5), to within 0.01 eV. Here k is in the reciprocal axes of the conventional cell."]}, "run_times": {"relaxation_and_ground_state": ["The learned potential PET-OMat, first guess at the structure, which DFT may not use (16 atoms): 7 s on 4 vCPUs (AMD EPYC).", "r²SCAN single point, 14 runs (16 atoms): from 7 s (112 k-points, light settings) to 79 s (240 k-points, spin-polarised) on 16 vCPUs (AMD EPYC), summing to 6.3 min.", "r²SCAN relaxation, 6 runs (16 atoms): from 17 s (96 k-points, 7 steps) to 3.4 min (192 k-points, spin-polarised, 11 steps) on 16 vCPUs (AMD EPYC), summing to 9.0 min.", "r²SCAN single point with band energies, 3 runs (16 atoms, 240 k-points, spin-polarised): from 66 s (bands at 30 k-points) to 2.3 min (bands at 358 k-points) on 16 vCPUs (AMD EPYC), summing to 5.0 min.", "Together these used 5.4 vCPU-hours."]}}